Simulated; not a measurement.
{"formula": "ZnV3O8", "space_group": "P2_1/m", "property": "magnetic ground state among collinear orders", "method": {"name": "r²SCAN+U (U = 1 eV on V)", "program": "dft", "known_error": "On oxides and halides with a U in our tests, it told rightly whether a magnet has a net moment or is an antiferromagnet in 158 of 184, missed measured ordered moments by 0.3 μB on average, and gave an order to 10 of 11 that really have none. Its competing phases and elements may have used one too. Put on one zero, their energies agreed within 0.13 meV per atom in nine of ten, but about one magnetic run in fifty ended in another state."}, "notes": ["The moments are spins alone, and a site's is that within a sphere whose radius is about 0.4 of its atom's shortest bond.", "A label such as V3 counts that element's sites, in the structure's order.", "A U can give moments to a compound with one d electron that really has none, as it does the metal SrVO₃, and VO₂, whose ions really pair."], "caution": "Some of these results are doubtful; see the notes after them.", "structure": {"cell": {"a": 6.875, "b": 3.551, "c": 12.477, "beta": 94.11}, "sites": [["Zn", "2e", 0.0346, -0.25, 0.3085], ["V", "2e", 0.3117, 0.25, 0.5059], ["V", "2e", 0.6168, 0.25, 0.8746], ["V", "2e", 0.7444, 0.25, 0.1204], ["O", "2e", 0.1393, 0.25, 0.405], ["O", "2e", 0.2072, 0.25, 0.6204], ["O", "2e", 0.3307, 0.25, 0.8511], ["O", "2e", 0.4585, 0.25, 0.0939], ["O", "2e", 0.6061, 0.25, 0.5047], ["O", "2e", 0.7228, 0.25, 0.7616], ["O", "2e", 0.8114, 0.25, 0.9935], ["O", "2e", 0.9381, 0.25, 0.2096]], "relaxed_in": "r²SCAN+U (U = 1 eV on V)", "starting_structure": "a calculated one from the Open Quantum Materials Database"}, "values": {"magnetic_order": "ferromagnetic", "kind_of_order_is_decided_in_this_method": false, "net_moment_μB_per_formula_unit": 1.0, "magnetisation_T": 0.077, "site_moments_μB": {"V3": 0.13, "V2": 0.65, "O7": -0.05, "O6": -0.08}, "list_of_orders": [{"order": "parallel spins", "energy_meV_per_magnetic_atom": 0}, {"order": "spins opposed in none of the V2–V2 pairs at 3.55 Å, none at 4.03 Å, none at 6.19 Å and all at 9.54 Å", "energy_meV_per_magnetic_atom": 0.0}, {"order": "spins opposed in none of the V2–V2 pairs at 3.55 Å, none at 4.03 Å, all at 6.19 Å and none at 9.54 Å", "energy_meV_per_magnetic_atom": 0.1}, {"order": "spins opposed in none of the V2–V2 pairs at 3.55 Å, none at 4.03 Å, all at 6.19 Å and all at 9.54 Å", "energy_meV_per_magnetic_atom": 0.1}, {"order": "spins opposed in all of the V2–V2 pairs at 3.55 Å, half at 4.03 Å, half at 6.19 Å and half at 9.54 Å", "energy_meV_per_magnetic_atom": 7.0}]}, "ground_state": {"method": "r²SCAN+U", "program": "dft", "energy_above_hull_meV_per_atom": 37}, "notes_on_the_results": {"notes": ["By their coarse meshes of k-points, the list's energies can be several meV off.", "The crystal's relaxation moved far from the starting structure.", "The crystal lies 37 meV per atom above another structure of this formula, a measured one (COD 1525827) in space group Iba2.", "The magnetic order is undecided, since the lowest states are too close to rank with confidence. One of them has opposed spins and no net moment, and the values are for another.", "This is the lowest state found from 17 collinear starts. The list's distances and energies, per magnetic atom, are from rougher runs with fewer k-points, on the structure relaxed from parallel spins. With the full k-points, and relaxed only where that promised a gain, the best other state lies within 0.1 meV per magnetic atom of it. In the rougher runs, an opposed order at +3.8 meV per magnetic atom has a gap in r²SCAN+U that is 0.15 eV wider than parallel spins'. The list leaves out further states, from +2.3 up. The atoms that count as magnetic here are 1/3 of the V.", "The electrons with a U may settle in several states, and this is the lowest that a search found in this cell."]}}